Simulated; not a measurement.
{"formula": "Nb2WTe4Se2", "space_group": "R3m", "property": "magnetic moments under pressure", "method": {"name": "r²SCAN+rVV10, from cells of slightly less and more volume with the shape and atoms relaxed, at 0 K", "program": "dft", "known_error": "In our tests of r²SCAN on three strongly magnetic metals, the net moment's fall with pressure was within 12% of the measured one in two of them, but three times too small in YFe₂, and in 29 crystals whose d ln m/d ln V was 1 or more, another meta-GGA found no magnetic order in half, and typically differed by a factor of two in the rest."}, "notes": ["Its molecules, chains or layers are only weakly bound to one another, so the modulus, and any slope per GPa, is rough.", "The values leave out spin–orbit coupling.", "The remaining notes are on the crystal's structure and ground state.", "r²SCAN+rVV10 can give a metal moments that are too large, or that the real one lacks, and can choose the wrong order."], "caution": "The crystal's structure or ground state is in some doubt; see the notes after the results.", "structure": {"cell": {"a": 3.541, "c": 62.247}, "sites": [["Nb", "3a", 0, 0, 0], ["Nb", "3a", 0, 0, 0.2177], ["W", "3a", 0, 0, 0.4427], ["Te", "3a", 0, 0, 0.3031], ["Te", "3a", 0, 0, 0.3637], ["Te", "3a", 0, 0, 0.854], ["Te", "3a", 0, 0, 0.9146], ["Se", "3a", 0, 0, 0.0838], ["Se", "3a", 0, 0, 0.1348]], "relaxed_in": "r²SCAN+rVV10", "starting_structure": "a calculated one from the Alexandria database"}, "values": {"log_moment_slope_with_log_volume": 1.15, "hydrostatic_bulk_modulus_GPa": 33.0}, "ground_state": {"method": "r²SCAN+rVV10", "program": "dft", "energy_above_hull_meV_per_atom": 80, "magnetic_order": "ferrimagnetic", "kind_of_order_is_decided_in_this_method": false}, "notes_on_the_results": {"notes": ["With 2% less and more volume (steps of 0.02 in ln V), and the shape and atoms relaxed, in the same magnetic order, the pressure changes by +0.73 and −0.59 GPa, which is a bulk modulus of 33.0 GPa. Each 1% of volume changes a by 0.17% and c by 0.66%.", "The integral of the spin density's size, which is 0.20 μB per atom, changes by −1.97% when squeezed and by +2.61% when stretched, so d ln m/d ln V is 1.15. The net moment changes by −0.002 and +0.005 μB per formula unit.", "The remaining notes are on the crystal's structure and ground state.", "The crystal's relaxation began in space group P3m1 with 9 atoms in the primitive cell, and didn't keep that symmetry.", "The magnetic order is undecided, since the lowest states are too close to rank with confidence. Its opposed Nb moments are equal, as in an antiferromagnet, and it counts as ferrimagnetic only because no symmetry relates their sites."]}, "run_times": {"this_property": ["r²SCAN+rVV10 relaxation in a fixed cell, 9 runs (36 atoms, 160 k-points, spin-polarised): from 6.0 min (3 steps) to 21 min (5 steps) on 16 vCPUs, summing to 1.9 h."]}}